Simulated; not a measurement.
{"formula": "Ca2Cu3In5", "space_group": "Cmc2_1", "property": "electric field gradients and quadrupole couplings", "method": {"name": "r²SCAN", "program": "dft", "known_error": "In our tests on 74 crystals, 83 quadrupole couplings of various elements lay typically 10% from the measured ones, and within 25% four times in five, though small ones can be far off."}, "notes": ["The gradients are for atoms at rest. Vzz is the tensor's principal value of largest size. A coupling is the size of eQVzz/h, for the isotope's tabulated quadrupole moment Q (Stone, IAEA, INDC(NDS)-0833, 2021). A site's number counts its element's sites in the structure's order.", "Spin–orbit coupling is left out, which can move the gradients at and beside In. In our tests it moved some heavy elements' by next to nothing, and Bi's in Bi₂Se₃ by over half."], "caution": "Some of these results are doubtful; see the notes after them.", "values": {"sites": {"Ca1": {"Vzz_1e21_V_per_m2": 0.86, "asymmetry": 0.7, "isotope": "43Ca", "quadrupole_coupling_size_MHz": 0.848, "highest_NQR_line_MHz": 0.172}, "Ca2": {"Vzz_1e21_V_per_m2": 1.67, "asymmetry": 0.34, "isotope": "43Ca", "quadrupole_coupling_size_MHz": 1.64, "highest_NQR_line_MHz": 0.348}, "Cu1": {"Vzz_1e21_V_per_m2": 3.86, "asymmetry": 0.15, "Vzz_axis": "at 87° to its shortest bond (to In)", "isotope": "63Cu", "quadrupole_coupling_size_MHz": 20.5, "highest_NQR_line_MHz": 10.3}, "Cu2": {"Vzz_1e21_V_per_m2": -0.6, "asymmetry": 0.98, "isotope": "63Cu", "quadrupole_coupling_size_MHz": 3.21, "highest_NQR_line_MHz": 1.84}, "Cu3": {"Vzz_1e21_V_per_m2": 2.04, "asymmetry": 0.51, "Vzz_axis": "at 84° to its shortest bond (to In)", "isotope": "63Cu", "quadrupole_coupling_size_MHz": 10.9, "highest_NQR_line_MHz": 5.66}, "In1": {"Vzz_1e21_V_per_m2": 11.5, "asymmetry": 0.76, "isotope": "115In", "quadrupole_coupling_size_MHz": 215, "highest_NQR_line_MHz": 34.1}, "In2": {"Vzz_1e21_V_per_m2": -8.89, "asymmetry": 0.1, "isotope": "115In", "quadrupole_coupling_size_MHz": 166, "highest_NQR_line_MHz": 27.6}, "In3": {"Vzz_1e21_V_per_m2": -5.55, "asymmetry": 0.73, "isotope": "115In", "quadrupole_coupling_size_MHz": 104, "highest_NQR_line_MHz": 16.5}, "In4": {"Vzz_1e21_V_per_m2": -9.38, "asymmetry": 0.68, "isotope": "115In", "quadrupole_coupling_size_MHz": 175, "highest_NQR_line_MHz": 28.1}, "In5": {"Vzz_1e21_V_per_m2": 7.7, "asymmetry": 0.53, "isotope": "115In", "quadrupole_coupling_size_MHz": 144, "highest_NQR_line_MHz": 23.4}}}, "structure": {"cell": {"a": 4.467, "b": 26.19, "c": 7.245}, "sites": [["Ca", "4a", 0, 0.0216, 0], ["Ca", "4a", 0, 0.3243, 0.0652], ["Cu", "4a", 0, 0.1108, 0.7466], ["Cu", "4a", 0, 0.2728, 0.5731], ["Cu", "4a", 0, 0.4536, 0.7857], ["In", "4a", 0, 0.0973, 0.3686], ["In", "4a", 0, 0.2068, 0.867], ["In", "4a", 0, 0.209, 0.2733], ["In", "4a", 0, 0.3763, 0.5219], ["In", "4a", 0, 0.4465, 0.1725]], "relaxed_in": "r²SCAN", "starting_structure": "a calculated one from the Alexandria database"}, "ground_state": {"method": "r²SCAN", "program": "dft", "energy_above_hull_meV_per_atom": 60, "magnetic_order": "none"}, "notes_on_the_results": {"notes": ["At Cu2, a coarser mesh of k-points changes the gradient by 6%.", "By Löwdin's projections, Cu1's d orbitals hold 9.75 electrons, and dxy + dx²−y² − (dxz + dyz)/2 − dz² is −0.01, with z along the axis of Vzz; Cu2's d orbitals hold 9.74 electrons, and dxy + dx²−y² − (dxz + dyz)/2 − dz² is +0.02, with z along the axis of Vzz; Cu3's d orbitals hold 9.75 electrons, and dxy + dx²−y² − (dxz + dyz)/2 − dz² is 0.00, with z along the axis of Vzz. These counts move charge from anions to cations, so they compare only between sites with like neighbours, and to about 0.03 electron. A positive imbalance makes Vzz more positive, but uneven p orbitals, which aren't counted, often outweigh it.", "At Ca1, Ca2, In1, In2, In3, In4 and In5, a coarser mesh of k-points may change the gradient by up to a quarter, or by 0.04 × 10²¹ V/m² where it is small.", "Where the asymmetry is near 1, Vzz's sign and axis say little."]}, "run_times": {"this_property": ["r²SCAN single point with electric field gradients, 2 runs (20 atoms): 66 s (288 k-points) and 82 s (450 k-points) on 16 vCPUs (Intel Xeon).", "r²SCAN single point (20 atoms, 288 k-points): 83 s on 16 vCPUs (Intel Xeon).", "Together these used 62 vCPU-minutes."]}}